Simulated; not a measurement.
{"material": "amorphous SiO₂/largely crystalline HfO₂ with an oxide layer of 75% Al and 25% Sn", "family": "dipole layers between amorphous silica and largely crystalline hafnia", "design": {"dopant": "Sn", "codopant": "Al", "share": 75}, "added_cations_1e14_per_cm2": {"Al": 5.44, "Sn": 1.81}, "method": "Learned potentials made this structure. NEP89 quenched the two films, and PET-MAD relaxed them, and then, with every mass set to 25 u, melted the middle of the stack at 5000 K, held it at 3200 K for 4.5 ps, cooled it to 1400 K in 9 ps and then to 100 K, and relaxed it. r²SCAN at 500 eV (PAW, Γ point, dipole correction) then relaxed it for up to 12 steps, towards 0.12 eV/Å. Atoms tagged 0 stayed where the potentials put them, and those tagged 2 moved as one body. The undoped stacks' and crystalline oxides' values were calculated beforehand in the DFT code, with the same PAW files. A threshold shift is the vacuum step of a blank, which is the same stack with a layer of HfO₂, less this stack's.", "check_against_measurements": "This method missed its check: for six elements, differences between mean shifts were 0.32 V off, where 0.25 was allowed and predicting no change gives 0.44. That supports a large change's direction, and not its size. The other quantities are unchecked. Measured with Al alone, in other stacks: +40 mV for each 10¹⁴/cm² (Suarez-Segovia et al., IEEE Electron Device Letters), and +0.12 V for 0.56 nm of its oxide (Zheng et al., IEEE Transactions on Electron Devices, 2022). No measured shift was compared for Sn.", "limits": "There is no silicon channel, gate metal or fixed charge, and the layer was put at the interface by hand. The potentials have no explicit long-range electrostatics. PET-MAD's energies favour large dipoles more than r²SCAN's do, so it probably exaggerates differences between layers. The slab's free faces can set its gap. The melt's height is fixed by an assumed volume for each oxide, which the added thickness mostly repeats.", "note": "This is one small glass. Its step scatters from glass to glass by 0.6 to 1.2 V, depending on the layer, so only the mean of many is a prediction. A state's shares are as the DFT code divides it among the atoms, and another division would give other shares.", "zero_of_the_shifts": "The blank only adds HfO₂ to HfO₂, which should shift nothing, yet its vacuum step lies 0.26 ± 0.05 V from that of the stack with no layer, for an unknown cause. So the zero of these shifts is unsure by about that much, and those from the blank were mostly more negative than the measured ones. This layer's mean shift is negative from the blank and positive from the stack with no layer, so the calculation doesn't show which way it moves a threshold.", "threshold_shift_of_all_cells_V": {"mean": -0.05, "standard_error": 0.076, "cells": 117, "mean_from_the_stack_with_no_layer": 0.253}, "r2SCAN": {"vacuum_step_hafnia_less_silica_eV": -1.108, "slab_gap_eV": 1.786, "highest_filled_state_shares": {"O": 0.94, "Si": 0.0, "Hf": 0.05, "Al": 0.0, "Sn": 0.01}, "lowest_empty_state_shares": {"O": 0.54, "Si": 0.02, "Hf": 0.01, "Al": 0.03, "Sn": 0.4}, "threshold_shift_V": -0.412, "largest_force_left_eV_per_angstrom": 0.538, "dopants": {"Al": {"effective_coordination_number": 4.15, "oxygen_bond_angstrom": 1.794, "share_of_its_oxygens_on_Si": 0.46, "share_of_its_oxygens_on_Hf": 0.58}, "Sn": {"effective_coordination_number": 4.92, "oxygen_bond_angstrom": 2.046, "share_of_its_oxygens_on_Si": 0.36, "share_of_its_oxygens_on_Hf": 0.73}}, "Si_O_Si_bridges": 41, "oxygens_on_one_Si": 15, "O_O_bonds": 0}, "structure_from_the_learned_potentials": {"cell_angstrom": [10.5, 10.5, 29.0], "elements": "O Si O Si O O O Si O O Si Si O O Si Si O Si O Si O O O O O O Si O O Si Si O Si O O O O O O O O O Si O Si Si Si Si O O O O O O O O Si Si O O O O Si Si O O Si O O O O Si O O Hf O Hf O O O O O O O Hf Hf O Hf O O O O O O O O O O O Hf O Hf O O O Hf Hf O Hf O Hf O O O O Hf O O O O O Hf Hf Hf O Hf O Hf O O O O O Hf Hf O Hf Hf Hf O Hf O Hf O Al O O O O Al Al O O O O O Sn O O O O Al Sn Al Al", "tags": "100110101110011100010110001110011100100000011001011110001000101100111110121121111111111222122111222222212111222122212121222111112221211222211122111111111111111111111", "positions_angstrom": [[5.142, 3.489, 11.941], [8.084, 5.656, 6.749], [2.458, 1.23, 7.945], [1.4, 10.212, 15.271], [4.194, 6.471, 10.125], [4.621, 7.228, 5.654], [2.346, 2.955, 10.056], [8.967, 0.831, 7.333], [6.036, 8.259, 10.696], [7.587, 10.412, 10.494], [2.389, 1.66, 11.069], [7.81, 8.662, 6.951], [7.625, 8.585, 8.584], [8.452, 6.581, 10.947], [4.898, 7.3, 11.37], [6.708, 9.303, 9.716], [8.011, 5.58, 8.378], [2.859, 3.557, 5.916], [8.404, 7.239, 6.422], [8.564, 6.239, 12.577], [5.014, 1.647, 7.392], [8.039, 10.196, 13.119], [1.608, 4.509, 12.558], [6.356, 9.006, 6.319], [0.539, 3.223, 8.114], [4.599, 8.04, 8.117], [5.394, 2.036, 11.327], [10.07, 4.688, 10.587], [8.224, 8.865, 16.024], [5.016, 5.669, 6.068], [3.93, 6.607, 8.544], [6.345, 1.234, 12.332], [1.221, 7.358, 9.408], [6.903, 6.707, 15.344], [9.648, 1.973, 6.385], [4.716, 5.544, 7.646], [1.395, 0.64, 10.36], [10.43, 6.488, 9.101], [6.643, 5.344, 5.984], [5.637, 10.237, 8.907], [2.336, 6.854, 8.302], [2.965, 3.714, 7.528], [6.07, 1.26, 8.539], [8.367, 7.559, 13.478], [7.51, 8.069, 14.797], [10.417, 3.417, 6.595], [4.815, 8.59, 6.588], [8.67, 0.084, 11.7], [9.85, 0.458, 8.628], [9.473, 1.477, 11.903], [6.281, 9.084, 14.235], [9.859, 9.629, 11.063], [3.958, 8.243, 12.266], [3.967, 4.629, 5.321], [7.546, 1.38, 7.892], [0.984, 8.976, 9.193], [6.546, 0.273, 13.724], [3.644, 0.997, 6.803], [3.87, 9.921, 6.373], [9.304, 4.615, 6.364], [3.941, 1.26, 11.239], [1.226, 3.705, 5.612], [9.118, 5.78, 9.685], [0.687, 5.411, 11.595], [8.76, 9.914, 6.546], [3.258, 1.998, 5.556], [0.201, 10.22, 9.81], [8.413, 3.387, 16.174], [5.97, 2.218, 9.823], [4.622, 2.16, 16.012], [0.104, 0.487, 14.583], [2.073, 2.758, 8.48], [5.653, 4.777, 16.901], [3.052, 9.182, 21.857], [9.584, 1.9, 16.012], [6.492, 7.723, 17.957], [1.299, 8.068, 22.143], [1.323, 7.806, 20.063], [9.065, 0.611, 17.472], [2.948, 2.798, 18.083], [8.167, 7.937, 20.035], [5.066, 5.296, 19.73], [4.776, 2.379, 20.025], [1.183, 2.585, 20.073], [2.775, 1.427, 19.582], [2.996, 6.637, 19.485], [6.356, 10.226, 18.448], [10.05, 0.155, 23.245], [8.299, 4.253, 23.671], [4.798, 4.252, 23.679], [3.211, 5.281, 17.998], [8.301, 1.447, 23.62], [1.302, 9.507, 23.669], [4.439, 9.532, 16.214], [1.446, 6.713, 10.931], [0.881, 5.465, 18.939], [10.049, 9.182, 21.856], [8.298, 9.504, 23.671], [4.799, 6.695, 23.622], [3.051, 5.402, 23.247], [10.047, 1.405, 21.661], [3.052, 0.152, 23.248], [1.297, 6.696, 23.614], [8.39, 2.597, 19.998], [1.296, 1.448, 23.618], [9.987, 1.405, 19.339], [9.893, 6.669, 19.552], [5.664, 4.302, 14.479], [6.55, 0.153, 23.248], [3.052, 3.933, 21.857], [8.298, 2.817, 22.145], [8.486, 0.075, 19.742], [6.546, 3.934, 21.858], [3.051, 1.406, 21.665], [4.8, 9.503, 23.675], [1.492, 4.204, 17.524], [6.544, 6.656, 21.666], [3.786, 0.267, 18.296], [6.547, 9.184, 21.855], [2.461, 1.007, 15.498], [10.049, 6.655, 21.661], [8.298, 8.068, 22.145], [6.548, 5.402, 23.249], [6.512, 3.039, 15.915], [6.346, 2.562, 17.971], [8.215, 9.235, 18.02], [4.715, 7.866, 19.973], [4.83, 8.914, 18.069], [1.302, 4.254, 23.671], [3.051, 6.656, 21.664], [4.803, 1.446, 23.624], [2.861, 8.131, 18.157], [8.301, 6.694, 23.615], [4.084, 8.651, 14.226], [4.724, 3.849, 18.391], [10.051, 3.931, 21.856], [4.8, 8.066, 22.146], [1.301, 2.817, 22.144], [10.051, 5.402, 23.244], [8.332, 5.503, 19.199], [6.815, 1.379, 19.536], [7.092, 1.315, 14.917], [4.799, 2.815, 22.148], [6.548, 1.408, 21.664], [6.065, 4.686, 12.798], [1.833, 1.756, 12.603], [7.794, 4.871, 12.85], [0.209, 2.566, 17.551], [1.223, 4.782, 15.684], [0.631, 4.547, 14.062], [3.872, 0.675, 16.562], [2.157, 9.195, 14.31], [10.052, 8.234, 18.27], [10.349, 2.983, 14.247], [10.186, 5.85, 12.925], [1.184, 0.08, 19.308], [6.664, 6.519, 19.564], [1.111, 9.719, 16.742], [5.575, 6.256, 12.352], [4.762, 0.324, 13.937], [4.172, 6.911, 15.093], [5.451, 5.822, 15.477], [3.693, 2.069, 14.043], [0.141, 1.645, 13.161], [1.228, 9.005, 18.358]]}, "structure_after_r2SCAN": {"cell_angstrom": [10.5, 10.5, 29.0], "elements": "O Si O Si O O O Si O O Si Si O O Si Si O Si O Si O O O O O O Si O O Si Si O Si O O O O O O O O O Si O Si Si Si Si O O O O O O O O Si Si O O O O Si Si O O Si O O O O Si O O Hf O Hf O O O O O O O Hf Hf O Hf O O O O O O O O O O O Hf O Hf O O O Hf Hf O Hf O Hf O O O O Hf O O O O O Hf Hf Hf O Hf O Hf O O O O O Hf Hf O Hf Hf Hf O Hf O Hf O Al O O O O Al Al O O O O O Sn O O O O Al Sn Al Al", "tags": "100110101110011100010110001110011100100000011001011110001000101100111110121121111111111222122111222222212111222122212121222111112221211222211122111111111111111111111", "positions_angstrom": [[4.799, 3.316, 12.297], [8.084, 5.656, 6.749], [2.458, 1.23, 7.945], [1.143, 10.385, 15.054], [4.129, 6.49, 10.129], [4.621, 7.228, 5.654], [2.334, 2.986, 10.051], [8.967, 0.831, 7.333], [5.969, 8.257, 10.699], [7.551, 10.382, 10.487], [2.359, 1.656, 10.973], [7.81, 8.662, 6.951], [7.625, 8.585, 8.584], [8.339, 6.59, 10.826], [4.742, 7.401, 11.352], [6.682, 9.272, 9.708], [8.011, 5.58, 8.378], [2.859, 3.557, 5.916], [8.404, 7.239, 6.422], [8.334, 6.289, 12.445], [5.014, 1.647, 7.392], [8.018, 10.355, 13.11], [1.411, 4.592, 12.662], [6.356, 9.006, 6.319], [0.539, 3.223, 8.114], [4.599, 8.04, 8.117], [5.298, 2.055, 11.3], [10.007, 4.702, 10.588], [8.005, 9.038, 15.762], [5.016, 5.669, 6.068], [3.93, 6.607, 8.544], [6.389, 1.34, 12.201], [1.22, 7.356, 9.408], [6.847, 6.802, 15.067], [9.648, 1.973, 6.385], [4.716, 5.544, 7.646], [1.333, 0.632, 10.392], [10.43, 6.488, 9.101], [6.643, 5.344, 5.984], [5.637, 10.237, 8.907], [2.336, 6.854, 8.302], [2.965, 3.714, 7.528], [6.07, 1.26, 8.539], [8.15, 7.712, 13.183], [7.371, 8.208, 14.55], [10.417, 3.417, 6.595], [4.815, 8.59, 6.588], [8.653, 0.111, 11.652], [9.85, 0.458, 8.628], [9.455, 1.521, 11.69], [6.112, 9.237, 14.031], [9.826, 9.606, 11.067], [3.81, 8.402, 12.193], [3.967, 4.629, 5.321], [7.546, 1.38, 7.892], [0.984, 8.976, 9.193], [6.472, 0.395, 13.591], [3.644, 0.997, 6.803], [3.87, 9.921, 6.373], [9.304, 4.615, 6.364], [3.893, 1.21, 11.131], [1.226, 3.705, 5.612], [9.099, 5.78, 9.642], [0.56, 5.477, 11.62], [8.76, 9.914, 6.546], [3.258, 1.998, 5.556], [0.159, 10.192, 9.804], [8.09, 3.498, 15.974], [5.871, 2.294, 9.809], [4.228, 2.476, 15.533], [-0.144, 0.594, 14.316], [2.073, 2.758, 8.48], [5.468, 4.972, 17.006], [2.504, 9.306, 21.518], [9.04, 1.843, 15.684], [6.014, 7.693, 17.538], [0.751, 8.192, 21.804], [0.826, 7.906, 19.719], [8.491, 0.697, 17.245], [2.592, 2.61, 17.614], [7.617, 8.04, 19.675], [4.491, 5.398, 19.573], [4.218, 2.476, 19.732], [0.725, 2.74, 19.629], [2.228, 1.39, 19.305], [2.5, 6.72, 19.191], [5.841, 10.17, 18.125], [9.502, 0.279, 22.907], [7.75, 4.377, 23.333], [4.249, 4.376, 23.34], [2.681, 5.17, 17.852], [7.753, 1.571, 23.282], [0.754, 9.631, 23.331], [4.053, 10.122, 15.901], [1.387, 6.739, 10.963], [0.314, 5.499, 18.676], [9.501, 9.307, 21.518], [7.75, 9.629, 23.333], [4.251, 6.819, 23.283], [2.503, 5.526, 22.909], [9.498, 1.529, 21.322], [2.504, 0.276, 22.91], [0.748, 6.82, 23.276], [7.804, 2.635, 19.619], [0.747, 1.572, 23.279], [9.438, 1.479, 19.028], [9.361, 6.736, 19.236], [5.344, 4.683, 14.591], [6.002, 0.277, 22.909], [2.504, 4.057, 21.518], [7.75, 2.941, 21.807], [7.956, 0.11, 19.482], [5.998, 4.058, 21.519], [2.503, 1.53, 21.327], [4.252, 9.628, 23.336], [0.952, 4.095, 17.433], [5.996, 6.78, 21.327], [3.299, 0.222, 18.122], [5.999, 9.308, 21.517], [2.122, 1.267, 15.2], [9.501, 6.779, 21.323], [7.75, 8.192, 21.807], [6.0, 5.526, 22.911], [6.19, 3.277, 15.86], [5.691, 2.472, 17.647], [7.705, 9.279, 17.787], [4.216, 7.944, 19.561], [4.282, 8.893, 17.475], [0.754, 4.378, 23.333], [2.503, 6.78, 21.325], [4.255, 1.57, 23.285], [2.34, 8.135, 17.773], [7.753, 6.818, 23.277], [3.929, 8.944, 14.136], [4.243, 3.945, 18.26], [9.502, 4.055, 21.518], [4.251, 8.19, 21.808], [0.753, 2.941, 21.805], [9.502, 5.526, 22.906], [7.773, 5.588, 18.974], [6.283, 1.319, 19.247], [6.885, 1.456, 14.82], [4.25, 2.94, 21.81], [6.0, 1.532, 21.325], [5.761, 4.81, 12.913], [1.841, 1.928, 12.536], [7.488, 4.955, 12.719], [-0.275, 2.467, 17.225], [0.759, 4.87, 15.666], [0.252, 4.644, 14.05], [3.378, 1.174, 16.56], [1.988, 9.414, 14.099], [9.573, 8.304, 17.959], [9.995, 3.076, 14.052], [9.936, 5.905, 12.874], [0.625, 0.129, 19.06], [6.093, 6.619, 19.252], [0.781, 9.896, 16.501], [5.233, 6.326, 12.405], [4.631, 0.444, 13.573], [4.225, 7.546, 15.633], [5.387, 6.191, 15.707], [3.483, 2.021, 13.787], [0.011, 1.812, 13.008], [0.738, 9.057, 18.089]]}, "run_times": ["melt and quench of 2 cells with the learned potential PET-MAD, 64 runs (165 atoms): 2,051 to 6,573 s each on 4 vCPUs (AMD EPYC, Intel Xeon).", "r²SCAN relaxation, 127 runs (165 atoms): 98 to 1,062 s each on 16 vCPUs (AMD EPYC, Intel Xeon).", "HSE06 single point, 3 runs (165 atoms): 389 to 684 s each on 16 vCPUs (AMD EPYC)."]}